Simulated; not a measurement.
{"formula": "PbS", "space_group": "Fm-3m", "property": "point defect", "of": {"defect": "Cl on S's site"}, "method": {"name": "HSE06 supercell at one k-point, with the atoms relaxed from where r²SCAN+rVV10 left them after a search in PBEsol, and corrected for its size, with r²SCAN+rVV10's changes of energy in a larger supercell of 128 atoms", "program": "VASP 6.6.1, with our DFT code for the band gap and the permittivities, and pydefect 0.10.1 for the correction", "known_error": "Twenty donors' levels were 0.13 eV from measured ones on average, but the eight deeper than 0.1 eV were 0.3 off and the worst 1.2; those tests had no larger supercell and no relaxation in the hybrid."}, "notes": ["Charges from +1 to −1 were calculated, in a supercell of 54 atoms whose images lie 12.6 Å apart. There, at one mean-value k-point, away from Γ, VASP relaxed seven defect structures with PBEsol, and then, with r²SCAN+rVV10, the best at each charge that the defect held. A relaxation stops, often at its first step in the second functional, once it is predicted to gain under 4 meV more in the first or 8 meV in the second, and that gain is counted. One that runs out of steps may have up to 50 meV left. The size correction (after Kumagai and Oba) uses a static permittivity of over 200.", "A DX centre isn't ruled out, since the search has missed that deep state of charge −1 in other such donors. Only the nearest neighbours are listed, so longer bonds may be left out.", "A shallow level's depth isn't the hybrid's own, since the model takes its mass and permittivity from the study in r²SCAN.", "The remaining notes are on the crystal's structure and ground state.", "The ground state's two gaps alone don't show whether spin–orbit coupling has inverted the bands.", "Without spin–orbit coupling, the gap in r²SCAN+rVV10 of a compound of Pb, Bi or Po can be far wider than the real one, as it is in PbTe and Bi₂Te₃.", "With spin–orbit coupling a gap in r²SCAN+rVV10 is usually too narrow, unless the bands are inverted, so it needn't be nearer the real one than the gap without."], "caution": "Some of these results are doubtful; see the notes after them.", "structure": {"cell": {"a": 5.941}, "sites": [["Pb", "4a", 0, 0, 0], ["S", "4b", 0.5, 0.5, 0.5]], "relaxed_in": "r²SCAN+rVV10", "starting_structure": "a measured one from the Crystallography Open Database"}, "values": {"host_band_gap_eV": 0.81, "stable_charges": [1, 0], "further_charges_may_be_stable": true, "transition_levels": [{"charges": "+1/0", "above_valence_band_eV": 0.81, "below_conduction_band_eV": 0.0, "kind": "shallow donor"}]}, "ground_state": {"method": "r²SCAN+rVV10", "program": "our DFT code", "energy_above_hull_meV_per_atom": 0, "magnetic_order": "none"}, "notes_on_the_results": {"notes": ["VASP then relaxed the perfect cell and two of the defect's structures in HSE06, on the same lattice but without dispersion forces. The perfect cell's atoms hardly moved. The valence-band top is the perfect cell's highest level, moved by r²SCAN's step from its k-point to the true top, and the gap of 0.8 eV is HSE06's by our DFT code. These values leave out spin–orbit coupling, which narrows the ground state's gap by 0.48 eV.", "With r²SCAN+rVV10, VASP also relaxed the states that are stable or nearly so in a larger supercell, of 128 atoms whose images lie 16.8 Å apart, and corrected them likewise. That changed their energies by +0.01 eV at +1. HSE06 wasn't run in that cell, and its energies at those charges are given the same changes.", "As the Fermi level rises through the gap, the defect's charge goes from +1 to 0. (+1/0) is shallow: no deeper state of its electron was found, and a hydrogen-like model with a calculated band mass of 0.19 free-electron masses binds it by under 0.01 eV. No negative state was found to be stable in the gap.", "Counting from the valence-band top, the study from r²SCAN+rVV10's energies, in the same gap, has (+1/0) shallow, under 0.01 eV from the conduction-band bottom by a hydrogen-like model.", "At a charge of +1, it has 6 Pb at 3.12 Å, where S had 6 Pb at 2.97 Å.", "In HSE06 some of the charge is in a band at a charge of 0, so that state is left out.", "The defect's own relaxation in HSE06 gained 0.02 eV at +1.", "These further numbers aren't settled. A state at a charge of 0 isn't counted, since some of the charge is in a band. If it is counted, then by HSE06's own states, at +1 and 0, (+1/0) lies 0.25 eV inside the conduction band. The energy of so spread an electron depends on the cell. At its one k-point, the perfect crystal's lowest empty level lies 0.42 eV above the conduction-band bottom, and the electron gains up to 0.09 eV by exchange with itself."]}, "run_times": {"this_property": ["Our DFT code, r²SCAN single point, 2 runs (2 atoms): 3 s (6×6×6 k-mesh) and 3 s (9×9×9 k-mesh) on 4 vCPUs.", "Our DFT code, r²SCAN single point with band energies, 3 runs (2 atoms): from 2 s (432 k-points, bands at 12 k-points) to 4 s (7×7×7 k-mesh, bands at 4 k-points) on 4 vCPUs (AMD EPYC), summing to 10 s.", "Our DFT code, HSE06 single point with band energies (2 atoms, 7×7×7 k-mesh, bands at 1 k-point): 10 s on 16 vCPUs (AMD EPYC).", "Our DFT code, r²SCAN DFPT Γ-point phonons, permittivity and Born charges with their ground state (2 atoms, 9×9×9 k-mesh, 9×9×9 k-mesh for the density and further k-points of its own for the field's response): 24 s on 4 vCPUs (AMD EPYC).", "Our DFT code, r²SCAN DFPT Γ-point phonons with their ground state (2 atoms, 14×14×14 k-mesh): 8 s on 16 vCPUs (AMD EPYC).", "pydefect, finite-size charge corrections, 8 runs: 1 to 2 s each on 4 vCPUs (AMD EPYC), summing to 13 s.", "Its runs, timed or not, include those on the perfect crystal, and the semilocal search for the defect's structures."]}}